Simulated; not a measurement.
{"material": "amorphous Ge₀.₇B₀.₃O₁.₁₃N₀.₄₈ on 4H-SiC", "family": "amorphous insulators on GaN and silicon carbide", "design": {"channel": "4H-SiC", "host": "Ge", "guest": "B", "share": 0.3, "nitrogen": 0.3}, "what": "one periodic stack of amorphous Ge₀.₇B₀.₃O₁.₁₃N₀.₄₈ and 4H-SiC(0001), with two interfaces", "formula": "B14C120Ge33H24N26O60Si120", "method": "Quenched from the melt with the learned potential PET-MAD, and partly relaxed in r²SCAN with the channel's inner planes held. The barriers use this stack's line-up, HSE06 edges for the channel, and dielectric-dependent PBE0 edges for the vibrating glass. The channel is two mirrored halves, whose backs are capped with hydrogen and face each other across a gap.", "check_against_measurements": {"summary": "Barriers for holes were compared with 18 photoemission values from three groups, mostly of simple oxides on GaN. A change of insulator within one group's values was 0.63 eV off, against 1.03 eV for predicting no change, but among the metal oxides alone it was hardly better than predicting no change. Barriers for electrons failed the same check (1.6 eV off, no better than no change), and oxynitrides, the interface's own dipole and the other properties are unchecked.", "properties": {"barrier for holes": {"bar": "missed, with an error in a change of 0.63 eV, where 0.5 was allowed and predicting no change gives 1.03", "least_change_taken_as_resolved": "0.65 eV"}}, "failed": {"barrier for electrons": "an error in a change of 1.63 eV, against a bar of 0.50 and 1.60 for predicting no change"}}, "known_limit": "Against 12 measured cases on GaN and SiC, ten of this method's conduction edges were within about 0.8 eV, as often high as low. MgO's was about 3 eV too low, and that of an oxide of Al and Ti 1.5 eV too high. So a change in the barrier for electrons between insulators was no better than predicting none.", "caveats": ["By our own rule, a cell is partly crystallised if its cations' strongest Bragg peak is over half a perfect crystal's. Glassy ones have 0.15 to 0.4 of it, and some lie between.", "The hybrid's gaps of these glasses can miss those of real films by about 2 eV either way. Silica's is 9.9 eV against a measured 8.9 (Afanas'ev and Stesmans, 2000), and MgO's barriers on GaN are 2.3 eV for holes and 0.1 for electrons, against a measured 1.2 and 2.8 (Supardan and colleagues, 2019)."], "quench_ps": 13.8, "partly_crystallised": false, "strongest_bragg_peak_of_the_cations": 0.145, "barriers_ev": {"electrons": null, "holes": null}, "r2scan_gap_at_one_k_point_ev": 0.03, "largest_force_left_ev_angstrom": 0.665, "structure_from_learned_potential": {"lattice_angstrom": [[9.228, 5.328, 0.0], [-9.228, 5.328, 0.0], [0.0, 0.0, 48.114]], "sites_fractional": [["Si", 0.0013, 0.5059, 0.5674], ["Si", 0.1724, 0.8366, 0.5685], ["Si", 0.9966, 0.0003, 0.5718], ["Si", 0.1715, 0.339, 0.5682], ["Si", 0.3361, 0.667, 0.569], ["Si", 0.333, 0.1617, 0.5703], ["Si", 0.5, 0.5031, 0.5697], ["Si", 0.6685, 0.8401, 0.5702], ["Si", 0.5045, 0.9986, 0.5701], ["Si", 0.6637, 0.3358, 0.571], ["Si", 0.8333, 0.6657, 0.5716], ["Si", 0.8398, 0.1791, 0.5707], ["C", 0.1704, 0.6696, 0.5554], ["C", 0.3385, 0.0006, 0.5557], ["C", 0.1664, 0.1655, 0.5576], ["C", 0.3372, 0.5027, 0.555], ["C", 0.5018, 0.8337, 0.5559], ["C", 0.4982, 0.3341, 0.5573], ["C", 0.6697, 0.6707, 0.5579], ["C", 0.8352, 0.0073, 0.5572], ["C", 0.6688, 0.1706, 0.5576], ["C", 0.83, 0.5003, 0.5561], ["C", 0.9999, 0.8338, 0.5577], ["C", 0.0036, 0.3386, 0.5557], ["Si", 0.1676, 0.6673, 0.5168], ["Si", 0.3344, 1.0, 0.5171], ["Si", 0.1663, 0.1657, 0.5179], ["Si", 0.3342, 0.5005, 0.5167], ["Si", 0.5003, 0.8335, 0.5172], ["Si", 0.4995, 0.3333, 0.5178], ["Si", 0.6676, 0.6675, 0.518], ["Si", 0.8338, 0.0016, 0.5179], ["Si", 0.6672, 0.1676, 0.518], ["Si", 0.832, 0.4999, 0.5173], ["Si", 0.9993, 0.8332, 0.518], ["Si", 0.0001, 0.3337, 0.517], ["C", 0.1667, 0.5, 0.5043], ["C", 0.3333, 0.8333, 0.5043], ["C", 0.1667, 1.0, 0.5043], ["C", 0.3333, 0.3333, 0.5043], ["C", 0.5, 0.6667, 0.5043], ["C", 0.5, 0.1667, 0.5043], ["C", 0.6667, 0.5, 0.5043], ["C", 0.8333, 0.8333, 0.5043], ["C", 0.6667, 1.0, 0.5043], ["C", 0.8333, 0.3333, 0.5043], ["C", 0.0, 0.6667, 0.5043], ["C", 0.0, 0.1667, 0.5043], ["Si", 0.1667, 0.5, 0.4649], ["Si", 0.3333, 0.8333, 0.4649], ["Si", 0.1667, 1.0, 0.4649], ["Si", 0.3333, 0.3333, 0.4649], ["Si", 0.5, 0.6667, 0.4649], ["Si", 0.5, 0.1667, 0.4649], ["Si", 0.6667, 0.5, 0.4649], ["Si", 0.8333, 0.8333, 0.4649], ["Si", 0.6667, 1.0, 0.4649], ["Si", 0.8333, 0.3333, 0.4649], ["Si", 0.0, 0.6667, 0.4649], ["Si", 0.0, 0.1667, 0.4649], ["C", 0.1667, 0.6667, 0.4518], ["C", 0.3333, 0.0, 0.4518], ["C", 0.1667, 0.1667, 0.4518], ["C", 0.3333, 0.5, 0.4518], ["C", 0.5, 0.8333, 0.4518], ["C", 0.5, 0.3333, 0.4518], ["C", 0.6667, 0.6667, 0.4518], ["C", 0.8333, 0.0, 0.4518], ["C", 0.6667, 0.1667, 0.4518], ["C", 0.8333, 0.5, 0.4518], ["C", 0.0, 0.8333, 0.4518], ["C", 0.0, 0.3333, 0.4518], ["Si", 0.1667, 0.6667, 0.4126], ["Si", 0.3333, 0.0, 0.4126], ["Si", 0.1667, 0.1667, 0.4126], ["Si", 0.3333, 0.5, 0.4126], ["Si", 0.5, 0.8333, 0.4126], ["Si", 0.5, 0.3333, 0.4126], ["Si", 0.6667, 0.6667, 0.4126], ["Si", 0.8333, 0.0, 0.4126], ["Si", 0.6667, 0.1667, 0.4126], ["Si", 0.8333, 0.5, 0.4126], ["Si", 0.0, 0.8333, 0.4126], ["Si", 0.0, 0.3333, 0.4126], ["C", 1.0, 0.5, 0.3996], ["C", 0.1667, 0.8333, 0.3996], ["C", 0.0, 0.0, 0.3996], ["C", 0.1667, 0.3333, 0.3996], ["C", 0.3333, 0.6667, 0.3996], ["C", 0.3333, 0.1667, 0.3996], ["C", 0.5, 0.5, 0.3996], ["C", 0.6667, 0.8333, 0.3996], ["C", 0.5, 1.0, 0.3996], ["C", 0.6667, 0.3333, 0.3996], ["C", 0.8333, 0.6667, 0.3996], ["C", 0.8333, 0.1667, 0.3996], ["Si", 1.0, 0.5, 0.3602], ["Si", 0.1667, 0.8333, 0.3602], ["Si", 0.0, 0.0, 0.3602], ["Si", 0.1667, 0.3333, 0.3602], ["Si", 0.3333, 0.6667, 0.3602], ["Si", 0.3333, 0.1667, 0.3602], ["Si", 0.5, 0.5, 0.3602], ["Si", 0.6667, 0.8333, 0.3602], ["Si", 0.5, 1.0, 0.3602], ["Si", 0.6667, 0.3333, 0.3602], ["Si", 0.8333, 0.6667, 0.3602], ["Si", 0.8333, 0.1667, 0.3602], ["C", 0.1667, 0.6667, 0.3471], ["C", 0.3333, 0.0, 0.3471], ["C", 0.1667, 0.1667, 0.3471], ["C", 0.3333, 0.5, 0.3471], ["C", 0.5, 0.8333, 0.3471], ["C", 0.5, 0.3333, 0.3471], ["C", 0.6667, 0.6667, 0.3471], ["C", 0.8333, 0.0, 0.3471], ["C", 0.6667, 0.1667, 0.3471], ["C", 0.8333, 0.5, 0.3471], ["C", 0.0, 0.8333, 0.3471], ["C", 0.0, 0.3333, 0.3471], ["H", 0.1667, 0.6667, 0.3249], ["H", 0.3333, 0.0, 0.3249], ["H", 0.1667, 0.1667, 0.3249], ["H", 0.3333, 0.5, 0.3249], ["H", 0.5, 0.8333, 0.3249], ["H", 0.5, 0.3333, 0.3249], ["H", 0.6667, 0.6667, 0.3249], ["H", 0.8333, 0.0, 0.3249], ["H", 0.6667, 0.1667, 0.3249], ["H", 0.8333, 0.5, 0.3249], ["H", 0.0, 0.8333, 0.3249], ["H", 0.0, 0.3333, 0.3249], ["Si", 0.9956, 0.4993, 0.0005], ["Si", 0.1632, 0.8365, 0.9989], ["Si", 0.9965, 0.9988, 0.0005], ["Si", 0.159, 0.3317, 0.0007], ["Si", 0.3301, 0.6677, 0.9999], ["Si", 0.3345, 0.1676, 0.9985], ["Si", 0.4967, 0.5012, 0.9988], ["Si", 0.6625, 0.8332, 0.9997], ["Si", 0.4986, 0.003, 0.9991], ["Si", 0.6647, 0.3337, 0.9994], ["Si", 0.83, 0.6647, 0.001], ["Si", 0.8337, 0.1696, 0.0017], ["C", 0.1642, 0.6687, 0.0121], ["C", 0.3303, 0.9997, 0.0128], ["C", 0.165, 0.1663, 0.0123], ["C", 0.3292, 0.4992, 0.0126], ["C", 0.4974, 0.8343, 0.0129], ["C", 0.4983, 0.3358, 0.0125], ["C", 0.6633, 0.6668, 0.013], ["C", 0.8298, 0.9989, 0.0131], ["C", 0.6655, 0.1677, 0.0133], ["C", 0.8302, 0.4993, 0.0139], ["C", 0.9971, 0.8332, 0.0137], ["C", 0.998, 0.3358, 0.0148], ["Si", 0.1665, 0.6675, 0.0518], ["Si", 0.3327, 0.9999, 0.0518], ["Si", 0.1669, 0.1665, 0.0519], ["Si", 0.3328, 0.4997, 0.052], ["Si", 0.4996, 0.8338, 0.052], ["Si", 0.4997, 0.3339, 0.0517], ["Si", 0.6658, 0.6664, 0.0521], ["Si", 0.8324, 0.9992, 0.0523], ["Si", 0.6662, 0.1669, 0.0522], ["Si", 0.8324, 0.4994, 0.0525], ["Si", 0.9999, 0.8334, 0.0524], ["Si", 0.9997, 0.3341, 0.053], ["C", 0.1667, 0.5, 0.0653], ["C", 0.3333, 0.8333, 0.0653], ["C", 0.1667, 1.0, 0.0653], ["C", 0.3333, 0.3333, 0.0653], ["C", 0.5, 0.6667, 0.0653], ["C", 0.5, 0.1667, 0.0653], ["C", 0.6667, 0.5, 0.0653], ["C", 0.8333, 0.8333, 0.0653], ["C", 0.6667, 1.0, 0.0653], ["C", 0.8333, 0.3333, 0.0653], ["C", 0.0, 0.6667, 0.0653], ["C", 0.0, 0.1667, 0.0653], ["Si", 0.1667, 0.5, 0.1047], ["Si", 0.3333, 0.8333, 0.1047], ["Si", 0.1667, 1.0, 0.1047], ["Si", 0.3333, 0.3333, 0.1047], ["Si", 0.5, 0.6667, 0.1047], ["Si", 0.5, 0.1667, 0.1047], ["Si", 0.6667, 0.5, 0.1047], ["Si", 0.8333, 0.8333, 0.1047], ["Si", 0.6667, 1.0, 0.1047], ["Si", 0.8333, 0.3333, 0.1047], ["Si", 0.0, 0.6667, 0.1047], ["Si", 0.0, 0.1667, 0.1047], ["C", 0.1667, 0.6667, 0.1178], ["C", 0.3333, 0.0, 0.1178], ["C", 0.1667, 0.1667, 0.1178], ["C", 0.3333, 0.5, 0.1178], ["C", 0.5, 0.8333, 0.1178], ["C", 0.5, 0.3333, 0.1178], ["C", 0.6667, 0.6667, 0.1178], ["C", 0.8333, 0.0, 0.1178], ["C", 0.6667, 0.1667, 0.1178], ["C", 0.8333, 0.5, 0.1178], ["C", 0.0, 0.8333, 0.1178], ["C", 0.0, 0.3333, 0.1178], ["Si", 0.1667, 0.6667, 0.157], ["Si", 0.3333, 0.0, 0.157], ["Si", 0.1667, 0.1667, 0.157], ["Si", 0.3333, 0.5, 0.157], ["Si", 0.5, 0.8333, 0.157], ["Si", 0.5, 0.3333, 0.157], ["Si", 0.6667, 0.6667, 0.157], ["Si", 0.8333, 0.0, 0.157], ["Si", 0.6667, 0.1667, 0.157], ["Si", 0.8333, 0.5, 0.157], ["Si", 0.0, 0.8333, 0.157], ["Si", 0.0, 0.3333, 0.157], ["C", 1.0, 0.5, 0.17], ["C", 0.1667, 0.8333, 0.17], ["C", 0.0, 0.0, 0.17], ["C", 0.1667, 0.3333, 0.17], ["C", 0.3333, 0.6667, 0.17], ["C", 0.3333, 0.1667, 0.17], ["C", 0.5, 0.5, 0.17], ["C", 0.6667, 0.8333, 0.17], ["C", 0.5, 1.0, 0.17], ["C", 0.6667, 0.3333, 0.17], ["C", 0.8333, 0.6667, 0.17], ["C", 0.8333, 0.1667, 0.17], ["Si", 1.0, 0.5, 0.2093], ["Si", 0.1667, 0.8333, 0.2093], ["Si", 0.0, 0.0, 0.2093], ["Si", 0.1667, 0.3333, 0.2093], ["Si", 0.3333, 0.6667, 0.2093], ["Si", 0.3333, 0.1667, 0.2093], ["Si", 0.5, 0.5, 0.2093], ["Si", 0.6667, 0.8333, 0.2093], ["Si", 0.5, 1.0, 0.2093], ["Si", 0.6667, 0.3333, 0.2093], ["Si", 0.8333, 0.6667, 0.2093], ["Si", 0.8333, 0.1667, 0.2093], ["C", 0.1667, 0.6667, 0.2224], ["C", 0.3333, 0.0, 0.2224], ["C", 0.1667, 0.1667, 0.2224], ["C", 0.3333, 0.5, 0.2224], ["C", 0.5, 0.8333, 0.2224], ["C", 0.5, 0.3333, 0.2224], ["C", 0.6667, 0.6667, 0.2224], ["C", 0.8333, 0.0, 0.2224], ["C", 0.6667, 0.1667, 0.2224], ["C", 0.8333, 0.5, 0.2224], ["C", 0.0, 0.8333, 0.2224], ["C", 0.0, 0.3333, 0.2224], ["H", 0.1667, 0.6667, 0.2447], ["H", 0.3333, 0.0, 0.2447], ["H", 0.1667, 0.1667, 0.2447], ["H", 0.3333, 0.5, 0.2447], ["H", 0.5, 0.8333, 0.2447], ["H", 0.5, 0.3333, 0.2447], ["H", 0.6667, 0.6667, 0.2447], ["H", 0.8333, 0.0, 0.2447], ["H", 0.6667, 0.1667, 0.2447], ["H", 0.8333, 0.5, 0.2447], ["H", 0.0, 0.8333, 0.2447], ["H", 0.0, 0.3333, 0.2447], ["O", 0.9866, 0.9835, 0.9663], ["Ge", 0.7258, 0.5012, 0.6309], ["O", 0.4224, 0.4735, 0.8855], ["N", 0.0317, 0.1987, 0.6501], ["O", 0.0023, 0.5242, 0.6008], ["O", 0.535, 0.371, 0.7947], ["N", 0.552, 0.0932, 0.8602], ["B", 0.9921, 0.2461, 0.9548], ["Ge", 0.7169, 0.3128, 0.6945], ["N", 0.7967, 0.3958, 0.6543], ["B", 0.9823, 0.8465, 0.7527], ["B", 0.6294, 0.8954, 0.8418], ["Ge", 0.9994, 0.665, 0.8305], ["O", 0.8499, 0.0322, 0.7045], ["O", 0.1387, 0.0964, 0.8465], ["Ge", 0.0883, 0.2045, 0.8272], ["Ge", 0.4895, 0.6747, 0.9503], ["Ge", 0.153, 0.0005, 0.7973], ["O", 0.9676, 0.6828, 0.8652], ["N", 0.6854, 0.6162, 0.8899], ["Ge", 0.1523, 0.4926, 0.8528], ["O", 0.7499, 0.3542, 0.7643], ["B", 0.8459, 0.3095, 0.7568], ["O", 0.3615, 0.6813, 0.6903], ["O", 0.6601, 0.0979, 0.6507], ["Ge", 0.7292, 0.2441, 0.6274], ["B", 0.6354, 0.5208, 0.6848], ["O", 0.7291, 0.4913, 0.6988], ["O", 0.1335, 0.614, 0.8314], ["O", 0.3371, 0.1256, 0.7992], ["Ge", 0.3428, 0.985, 0.6199], ["N", 0.8386, 0.6608, 0.9652], ["O", 0.2243, 0.7035, 0.7518], ["Ge", 0.6454, 0.0625, 0.7856], ["O", 0.2941, 0.0949, 0.8823], ["O", 0.4387, 0.2836, 0.8387], ["B", 0.9074, 0.2283, 0.8613], ["N", 0.1814, 0.8349, 0.6043], ["Ge", 0.625, 0.932, 0.6314], ["O", 0.0742, 0.8396, 0.8168], ["O", 0.6337, 0.8187, 0.8616], ["O", 0.5652, 0.3555, 0.8877], ["Ge", 0.0462, 0.6204, 0.7369], ["B", 0.389, 0.5777, 0.8924], ["O", 0.2073, 0.3911, 0.832], ["Ge", 0.4159, 0.0061, 0.6935], ["B", 0.6037, 0.0997, 0.8339], ["O", 0.67, 0.8517, 0.6036], ["O", 0.0662, 0.6204, 0.7013], ["O", 0.368, 0.2758, 0.7453], ["B", 0.4784, 0.7819, 0.6756], ["O", 0.3512, 0.1717, 0.9654], ["O", 0.8425, 0.5372, 0.8129], ["Ge", 0.953, 0.008, 0.6416], ["O", 0.3445, 0.6596, 0.6028], ["O", 0.5042, 0.0178, 0.966], ["N", 0.8003, 0.1481, 0.7607], ["N", 0.6537, 0.1991, 0.8102], ["Ge", 0.3806, 0.861, 0.74], ["Ge", 0.3593, 0.5151, 0.6886], ["O", 0.6471, 0.8209, 0.9654], ["O", 0.4941, 0.5077, 0.6039], ["Ge", 0.0247, 0.6842, 0.6187], ["O", 0.8842, 0.5325, 0.9162], ["O", 0.3377, 0.6691, 0.9658], ["O", 0.9759, 0.9894, 0.605], ["O", 0.9826, 0.4926, 0.9667], ["Ge", 0.6661, 0.7722, 0.8964], ["O", 0.985, 0.3718, 0.8687], ["N", 0.1838, 0.3613, 0.6029], ["O", 0.2783, 0.5855, 0.8796], ["B", 0.1842, 0.1143, 0.8741], ["Ge", 0.3429, 0.5103, 0.6201], ["N", 0.6534, 0.3378, 0.6073], ["O", 0.8309, 0.1211, 0.8802], ["O", 0.3924, 0.2596, 0.6486], ["Ge", 0.2684, 0.3546, 0.759], ["O", 0.1118, 0.0178, 0.6553], ["Ge", 0.4976, 0.1628, 0.9435], ["N", 0.5099, 0.4961, 0.7015], ["B", 0.4337, 0.2573, 0.8112], ["B", 0.7462, 0.9543, 0.6847], ["O", 0.0946, 0.4905, 0.6432], ["Ge", 0.8286, 0.4923, 0.9512], ["Ge", 0.4686, 0.1945, 0.8674], ["O", 0.1454, 0.8413, 0.9646], ["O", 0.2362, 0.2366, 0.6952], ["Ge", 0.7019, 0.3774, 0.7979], ["N", 0.6676, 0.3372, 0.964], ["O", 0.9867, 0.2385, 0.9268], ["O", 0.329, 0.1301, 0.6033], ["O", 0.2966, 0.948, 0.722], ["N", 0.5071, 0.9923, 0.6058], ["N", 0.5941, 0.8882, 0.6927], ["N", 0.8504, 0.9011, 0.9101], ["Ge", 0.8851, 0.0565, 0.7403], ["O", 0.1174, 0.9364, 0.7634], ["O", 0.0608, 0.213, 0.7379], ["Ge", 0.9836, 0.8305, 0.9512], ["O", 0.9441, 0.7064, 0.7455], ["O", 0.1262, 0.3175, 0.9673], ["O", 0.8815, 0.8951, 0.7506], ["O", 0.9838, 0.3522, 0.6886], ["N", 0.9816, 0.4242, 0.7461], ["O", 0.117, 0.1566, 0.8927], ["Ge", 0.9421, 0.0982, 0.9042], ["Ge", 0.2102, 0.2252, 0.6584], ["N", 0.7697, 0.9241, 0.6562], ["N", 0.9426, 0.8393, 0.9136], ["Ge", 0.9955, 0.5156, 0.6697], ["O", 0.0735, 0.116, 0.7959], ["N", 0.8445, 0.6589, 0.6081], ["N", 0.5338, 0.9469, 0.7112], ["N", 0.4863, 0.6964, 0.9126], ["O", 0.919, 0.1839, 0.8348], ["N", 0.4903, 0.2075, 0.6913], ["N", 0.8569, 0.2155, 0.6064], ["O", 0.4919, 0.5213, 0.9647], ["O", 0.646, 0.5571, 0.6569], ["O", 0.2557, 0.4614, 0.722], ["Ge", 0.0336, 0.3231, 0.6254], ["B", 0.555, 0.4763, 0.8875], ["O", 0.0166, 0.6812, 0.6544], ["Ge", 0.0635, 0.3633, 0.7198], ["N", 0.3073, 0.4413, 0.6549], ["Ge", 0.4087, 0.3009, 0.7101], ["Ge", 0.8696, 0.6578, 0.8952], ["O", 0.8613, 0.1783, 0.9683], ["O", 0.4743, 0.7808, 0.6478], ["B", 0.4199, 0.17, 0.6627], ["N", 0.3714, 0.0205, 0.6573], ["N", 0.6196, 0.9713, 0.8213], ["O", 0.4769, 0.942, 0.7707]]}, "structure_after_r2scan": {"lattice_angstrom": [[9.228, 5.328, 0.0], [-9.228, 5.328, 0.0], [0.0, 0.0, 48.114]], "sites_fractional": [["Si", 0.0032, 0.506, 0.5681], ["Si", 0.1743, 0.8382, 0.5684], ["Si", 0.9976, 0.0004, 0.5709], ["Si", 0.1697, 0.3374, 0.568], ["Si", 0.3355, 0.6669, 0.5692], ["Si", 0.3326, 0.1641, 0.5699], ["Si", 0.5001, 0.503, 0.5691], ["Si", 0.669, 0.8401, 0.5699], ["Si", 0.5067, 0.0056, 0.5699], ["Si", 0.6656, 0.3383, 0.5698], ["Si", 0.8346, 0.6663, 0.5715], ["Si", 0.8403, 0.1761, 0.5699], ["C", 0.1708, 0.6702, 0.5556], ["C", 0.3389, 0.0032, 0.5559], ["C", 0.1663, 0.1661, 0.5572], ["C", 0.3362, 0.5026, 0.5552], ["C", 0.5015, 0.8362, 0.5569], ["C", 0.4984, 0.3348, 0.5569], ["C", 0.6701, 0.6709, 0.5579], ["C", 0.8351, 0.0054, 0.5568], ["C", 0.6708, 0.1722, 0.5571], ["C", 0.833, 0.502, 0.5563], ["C", 0.0014, 0.8343, 0.5578], ["C", 0.0032, 0.3385, 0.5558], ["Si", 0.1677, 0.6672, 0.5169], ["Si", 0.3346, 0.0001, 0.517], ["Si", 0.1664, 0.166, 0.5176], ["Si", 0.334, 0.5005, 0.5167], ["Si", 0.5, 0.8338, 0.5175], ["Si", 0.4993, 0.3333, 0.5175], ["Si", 0.6677, 0.6674, 0.5178], ["Si", 0.8337, 0.0012, 0.5175], ["Si", 0.6676, 0.1678, 0.5175], ["Si", 0.8327, 0.5003, 0.5173], ["Si", 0.9995, 0.833, 0.5178], ["Si", 0.0002, 0.334, 0.5169], ["C", 0.1667, 0.5, 0.5043], ["C", 0.3333, 0.8333, 0.5043], ["C", 0.1667, 1.0, 0.5043], ["C", 0.3333, 0.3333, 0.5043], ["C", 0.5, 0.6667, 0.5043], ["C", 0.5, 0.1667, 0.5043], ["C", 0.6667, 0.5, 0.5043], ["C", 0.8333, 0.8333, 0.5043], ["C", 0.6667, 1.0, 0.5043], ["C", 0.8333, 0.3333, 0.5043], ["C", 0.0, 0.6667, 0.5043], ["C", 0.0, 0.1667, 0.5043], ["Si", 0.1667, 0.5, 0.4649], ["Si", 0.3333, 0.8333, 0.4649], ["Si", 0.1667, 1.0, 0.4649], ["Si", 0.3333, 0.3333, 0.4649], ["Si", 0.5, 0.6667, 0.4649], ["Si", 0.5, 0.1667, 0.4649], ["Si", 0.6667, 0.5, 0.4649], ["Si", 0.8333, 0.8333, 0.4649], ["Si", 0.6667, 1.0, 0.4649], ["Si", 0.8333, 0.3333, 0.4649], ["Si", 0.0, 0.6667, 0.4649], ["Si", 0.0, 0.1667, 0.4649], ["C", 0.1667, 0.6667, 0.4518], ["C", 0.3333, 0.0, 0.4518], ["C", 0.1667, 0.1667, 0.4518], ["C", 0.3333, 0.5, 0.4518], ["C", 0.5, 0.8333, 0.4518], ["C", 0.5, 0.3333, 0.4518], ["C", 0.6667, 0.6667, 0.4518], ["C", 0.8333, 0.0, 0.4518], ["C", 0.6667, 0.1667, 0.4518], ["C", 0.8333, 0.5, 0.4518], ["C", 0.0, 0.8333, 0.4518], ["C", 0.0, 0.3333, 0.4518], ["Si", 0.1667, 0.6667, 0.4126], ["Si", 0.3333, 0.0, 0.4126], ["Si", 0.1667, 0.1667, 0.4126], ["Si", 0.3333, 0.5, 0.4126], ["Si", 0.5, 0.8333, 0.4126], ["Si", 0.5, 0.3333, 0.4126], ["Si", 0.6667, 0.6667, 0.4126], ["Si", 0.8333, 0.0, 0.4126], ["Si", 0.6667, 0.1667, 0.4126], ["Si", 0.8333, 0.5, 0.4126], ["Si", 0.0, 0.8333, 0.4126], ["Si", 0.0, 0.3333, 0.4126], ["C", 1.0, 0.5, 0.3996], ["C", 0.1667, 0.8333, 0.3996], ["C", 0.0, 0.0, 0.3996], ["C", 0.1667, 0.3333, 0.3996], ["C", 0.3333, 0.6667, 0.3996], ["C", 0.3333, 0.1667, 0.3996], ["C", 0.5, 0.5, 0.3996], ["C", 0.6667, 0.8333, 0.3996], ["C", 0.5, 1.0, 0.3996], ["C", 0.6667, 0.3333, 0.3996], ["C", 0.8333, 0.6667, 0.3996], ["C", 0.8333, 0.1667, 0.3996], ["Si", 1.0, 0.5, 0.3602], ["Si", 0.1667, 0.8333, 0.3602], ["Si", 0.0, 0.0, 0.3602], ["Si", 0.1667, 0.3333, 0.3602], ["Si", 0.3333, 0.6667, 0.3602], ["Si", 0.3333, 0.1667, 0.3602], ["Si", 0.5, 0.5, 0.3602], ["Si", 0.6667, 0.8333, 0.3602], ["Si", 0.5, 1.0, 0.3602], ["Si", 0.6667, 0.3333, 0.3602], ["Si", 0.8333, 0.6667, 0.3602], ["Si", 0.8333, 0.1667, 0.3602], ["C", 0.1667, 0.6667, 0.3471], ["C", 0.3333, 0.0, 0.3471], ["C", 0.1667, 0.1667, 0.3471], ["C", 0.3333, 0.5, 0.3471], ["C", 0.5, 0.8333, 0.3471], ["C", 0.5, 0.3333, 0.3471], ["C", 0.6667, 0.6667, 0.3471], ["C", 0.8333, 0.0, 0.3471], ["C", 0.6667, 0.1667, 0.3471], ["C", 0.8333, 0.5, 0.3471], ["C", 0.0, 0.8333, 0.3471], ["C", 0.0, 0.3333, 0.3471], ["H", 0.1667, 0.6667, 0.3249], ["H", 0.3333, 0.0, 0.3249], ["H", 0.1667, 0.1667, 0.3249], ["H", 0.3333, 0.5, 0.3249], ["H", 0.5, 0.8333, 0.3249], ["H", 0.5, 0.3333, 0.3249], ["H", 0.6667, 0.6667, 0.3249], ["H", 0.8333, 0.0, 0.3249], ["H", 0.6667, 0.1667, 0.3249], ["H", 0.8333, 0.5, 0.3249], ["H", 0.0, 0.8333, 0.3249], ["H", 0.0, 0.3333, 0.3249], ["Si", 0.9973, 0.4974, 0.001], ["Si", 0.1643, 0.8341, 0.9993], ["Si", 0.9967, 0.9964, 0.0001], ["Si", 0.1583, 0.3291, 0.0002], ["Si", 0.3307, 0.6657, 0.9997], ["Si", 0.3347, 0.1662, 0.999], ["Si", 0.4967, 0.4993, 0.9994], ["Si", 0.6634, 0.8318, 0.9997], ["Si", 0.499, 0.0014, 0.9995], ["Si", 0.6649, 0.332, 0.0003], ["Si", 0.83, 0.6632, 0.0009], ["Si", 0.8339, 0.1677, 0.0017], ["C", 0.1652, 0.6669, 0.012], ["C", 0.3311, 0.9985, 0.0128], ["C", 0.1652, 0.1645, 0.0119], ["C", 0.3284, 0.4968, 0.0123], ["C", 0.4977, 0.8332, 0.0126], ["C", 0.4985, 0.334, 0.0127], ["C", 0.6639, 0.6655, 0.0129], ["C", 0.8307, 0.9976, 0.0128], ["C", 0.6658, 0.166, 0.0133], ["C", 0.831, 0.4982, 0.0138], ["C", 0.9974, 0.8315, 0.0135], ["C", 0.9984, 0.3337, 0.0147], ["Si", 0.1668, 0.667, 0.0519], ["Si", 0.3327, 0.9995, 0.052], ["Si", 0.1668, 0.1662, 0.0518], ["Si", 0.3322, 0.4991, 0.0519], ["Si", 0.4996, 0.8336, 0.052], ["Si", 0.4997, 0.3337, 0.0521], ["Si", 0.6662, 0.6664, 0.0522], ["Si", 0.8326, 0.999, 0.0522], ["Si", 0.6665, 0.1666, 0.0524], ["Si", 0.8324, 0.4992, 0.0527], ["Si", 0.9997, 0.8331, 0.0524], ["Si", 0.9999, 0.3338, 0.053], ["C", 0.1667, 0.5, 0.0653], ["C", 0.3333, 0.8333, 0.0653], ["C", 0.1667, 1.0, 0.0653], ["C", 0.3333, 0.3333, 0.0653], ["C", 0.5, 0.6667, 0.0653], ["C", 0.5, 0.1667, 0.0653], ["C", 0.6667, 0.5, 0.0653], ["C", 0.8333, 0.8333, 0.0653], ["C", 0.6667, 1.0, 0.0653], ["C", 0.8333, 0.3333, 0.0653], ["C", 0.0, 0.6667, 0.0653], ["C", 0.0, 0.1667, 0.0653], ["Si", 0.1667, 0.5, 0.1047], ["Si", 0.3333, 0.8333, 0.1047], ["Si", 0.1667, 1.0, 0.1047], ["Si", 0.3333, 0.3333, 0.1047], ["Si", 0.5, 0.6667, 0.1047], ["Si", 0.5, 0.1667, 0.1047], ["Si", 0.6667, 0.5, 0.1047], ["Si", 0.8333, 0.8333, 0.1047], ["Si", 0.6667, 1.0, 0.1047], ["Si", 0.8333, 0.3333, 0.1047], ["Si", 0.0, 0.6667, 0.1047], ["Si", 0.0, 0.1667, 0.1047], ["C", 0.1667, 0.6667, 0.1178], ["C", 0.3333, 0.0, 0.1178], ["C", 0.1667, 0.1667, 0.1178], ["C", 0.3333, 0.5, 0.1178], ["C", 0.5, 0.8333, 0.1178], ["C", 0.5, 0.3333, 0.1178], ["C", 0.6667, 0.6667, 0.1178], ["C", 0.8333, 0.0, 0.1178], ["C", 0.6667, 0.1667, 0.1178], ["C", 0.8333, 0.5, 0.1178], ["C", 0.0, 0.8333, 0.1178], ["C", 0.0, 0.3333, 0.1178], ["Si", 0.1667, 0.6667, 0.157], ["Si", 0.3333, 0.0, 0.157], ["Si", 0.1667, 0.1667, 0.157], ["Si", 0.3333, 0.5, 0.157], ["Si", 0.5, 0.8333, 0.157], ["Si", 0.5, 0.3333, 0.157], ["Si", 0.6667, 0.6667, 0.157], ["Si", 0.8333, 0.0, 0.157], ["Si", 0.6667, 0.1667, 0.157], ["Si", 0.8333, 0.5, 0.157], ["Si", 0.0, 0.8333, 0.157], ["Si", 0.0, 0.3333, 0.157], ["C", 1.0, 0.5, 0.17], ["C", 0.1667, 0.8333, 0.17], ["C", 0.0, 0.0, 0.17], ["C", 0.1667, 0.3333, 0.17], ["C", 0.3333, 0.6667, 0.17], ["C", 0.3333, 0.1667, 0.17], ["C", 0.5, 0.5, 0.17], ["C", 0.6667, 0.8333, 0.17], ["C", 0.5, 1.0, 0.17], ["C", 0.6667, 0.3333, 0.17], ["C", 0.8333, 0.6667, 0.17], ["C", 0.8333, 0.1667, 0.17], ["Si", 1.0, 0.5, 0.2093], ["Si", 0.1667, 0.8333, 0.2093], ["Si", 0.0, 0.0, 0.2093], ["Si", 0.1667, 0.3333, 0.2093], ["Si", 0.3333, 0.6667, 0.2093], ["Si", 0.3333, 0.1667, 0.2093], ["Si", 0.5, 0.5, 0.2093], ["Si", 0.6667, 0.8333, 0.2093], ["Si", 0.5, 1.0, 0.2093], ["Si", 0.6667, 0.3333, 0.2093], ["Si", 0.8333, 0.6667, 0.2093], ["Si", 0.8333, 0.1667, 0.2093], ["C", 0.1667, 0.6667, 0.2224], ["C", 0.3333, 0.0, 0.2224], ["C", 0.1667, 0.1667, 0.2224], ["C", 0.3333, 0.5, 0.2224], ["C", 0.5, 0.8333, 0.2224], ["C", 0.5, 0.3333, 0.2224], ["C", 0.6667, 0.6667, 0.2224], ["C", 0.8333, 0.0, 0.2224], ["C", 0.6667, 0.1667, 0.2224], ["C", 0.8333, 0.5, 0.2224], ["C", 0.0, 0.8333, 0.2224], ["C", 0.0, 0.3333, 0.2224], ["H", 0.1667, 0.6667, 0.2447], ["H", 0.3333, 0.0, 0.2447], ["H", 0.1667, 0.1667, 0.2447], ["H", 0.3333, 0.5, 0.2447], ["H", 0.5, 0.8333, 0.2447], ["H", 0.5, 0.3333, 0.2447], ["H", 0.6667, 0.6667, 0.2447], ["H", 0.8333, 0.0, 0.2447], ["H", 0.6667, 0.1667, 0.2447], ["H", 0.8333, 0.5, 0.2447], ["H", 0.0, 0.8333, 0.2447], ["H", 0.0, 0.3333, 0.2447], ["O", 0.988, 0.9785, 0.9657], ["Ge", 0.7278, 0.4935, 0.6305], ["O", 0.4415, 0.4638, 0.884], ["N", 0.0454, 0.1853, 0.6519], ["O", 0.0103, 0.5258, 0.6019], ["O", 0.5529, 0.3451, 0.7949], ["N", 0.562, 0.0752, 0.86], ["B", 0.9868, 0.2388, 0.9543], ["Ge", 0.7271, 0.3123, 0.6896], ["N", 0.7945, 0.3843, 0.653], ["B", 0.9974, 0.8236, 0.7523], ["B", 0.6438, 0.8764, 0.8427], ["Ge", 0.0203, 0.6493, 0.8311], ["O", 0.8655, 0.0066, 0.7053], ["O", 0.1358, 0.0775, 0.8528], ["Ge", 0.1219, 0.1938, 0.8291], ["Ge", 0.4927, 0.6688, 0.9509], ["Ge", 0.1805, 0.9802, 0.7961], ["O", 0.9896, 0.6645, 0.8659], ["N", 0.7034, 0.6056, 0.8886], ["Ge", 0.1743, 0.4781, 0.8533], ["O", 0.7696, 0.3367, 0.7651], ["B", 0.8641, 0.2905, 0.7579], ["O", 0.3734, 0.6664, 0.689], ["O", 0.674, 0.0866, 0.6516], ["Ge", 0.6946, 0.2047, 0.6228], ["B", 0.6426, 0.5111, 0.6856], ["O", 0.7399, 0.4823, 0.6997], ["O", 0.1511, 0.5944, 0.8307], ["O", 0.3684, 0.0904, 0.7952], ["Ge", 0.3389, 0.9943, 0.6209], ["N", 0.8417, 0.6579, 0.9647], ["O", 0.2421, 0.684, 0.7502], ["Ge", 0.6641, 0.0439, 0.7868], ["O", 0.3148, 0.0887, 0.8848], ["O", 0.4225, 0.2371, 0.8358], ["B", 0.933, 0.2135, 0.8587], ["N", 0.1871, 0.8378, 0.6045], ["Ge", 0.6536, 0.9247, 0.6345], ["O", 0.0941, 0.824, 0.8168], ["O", 0.6372, 0.7975, 0.8628], ["O", 0.5857, 0.3469, 0.8826], ["Ge", 0.0619, 0.5974, 0.7365], ["B", 0.4059, 0.565, 0.8926], ["O", 0.2396, 0.3807, 0.834], ["Ge", 0.4368, 0.993, 0.6941], ["B", 0.6216, 0.0823, 0.8347], ["O", 0.6722, 0.8505, 0.6035], ["O", 0.0766, 0.5824, 0.7005], ["O", 0.3649, 0.2562, 0.7458], ["B", 0.4942, 0.7654, 0.6752], ["O", 0.3558, 0.1725, 0.9655], ["O", 0.8597, 0.5242, 0.8133], ["Ge", 0.9723, 0.9984, 0.6411], ["O", 0.3414, 0.656, 0.6033], ["O", 0.506, 0.02, 0.9659], ["N", 0.8171, 0.1286, 0.7615], ["N", 0.6758, 0.1823, 0.8111], ["Ge", 0.4011, 0.8449, 0.7402], ["Ge", 0.3642, 0.4984, 0.6869], ["O", 0.6491, 0.8185, 0.9653], ["O", 0.4917, 0.5049, 0.6034], ["Ge", 0.0284, 0.6858, 0.6185], ["O", 0.8911, 0.5194, 0.9166], ["O", 0.3401, 0.666, 0.9653], ["O", 0.9764, 0.9904, 0.6042], ["O", 0.9842, 0.488, 0.967], ["Ge", 0.6814, 0.7571, 0.8976], ["O", 0.0063, 0.3536, 0.8682], ["N", 0.177, 0.3541, 0.603], ["O", 0.2935, 0.5724, 0.8807], ["B", 0.1979, 0.1023, 0.8792], ["Ge", 0.3378, 0.5026, 0.6191], ["N", 0.657, 0.3392, 0.6062], ["O", 0.8593, 0.0992, 0.8762], ["O", 0.4281, 0.2582, 0.6499], ["Ge", 0.2517, 0.3216, 0.7596], ["O", 0.1404, 0.0106, 0.6493], ["Ge", 0.5058, 0.17, 0.9472], ["N", 0.5129, 0.4787, 0.7015], ["B", 0.4474, 0.2224, 0.8089], ["B", 0.7631, 0.9326, 0.6854], ["O", 0.0922, 0.4609, 0.6464], ["Ge", 0.8344, 0.491, 0.9516], ["Ge", 0.4779, 0.177, 0.8659], ["O", 0.1511, 0.8392, 0.9649], ["O", 0.2513, 0.2023, 0.6931], ["Ge", 0.723, 0.36, 0.799], ["N", 0.6701, 0.3367, 0.9641], ["O", 0.9746, 0.2244, 0.9261], ["O", 0.3239, 0.1367, 0.6036], ["O", 0.3222, 0.9393, 0.7233], ["N", 0.5196, 0.0259, 0.6067], ["N", 0.6107, 0.8665, 0.6926], ["N", 0.8633, 0.8896, 0.9093], ["Ge", 0.8963, 0.0321, 0.7412], ["O", 0.1326, 0.9125, 0.7627], ["O", 0.068, 0.1908, 0.736], ["Ge", 0.9905, 0.8271, 0.9512], ["O", 0.9605, 0.6857, 0.7438], ["O", 0.1216, 0.3096, 0.9665], ["O", 0.8968, 0.8731, 0.7516], ["O", 0.9201, 0.3045, 0.6907], ["N", 0.998, 0.4027, 0.7463], ["O", 0.1381, 0.1404, 0.9002], ["Ge", 0.9562, 0.0872, 0.9049], ["Ge", 0.2322, 0.2164, 0.6563], ["N", 0.7912, 0.9086, 0.6568], ["N", 0.9607, 0.8298, 0.913], ["Ge", 0.9905, 0.5042, 0.6678], ["O", 0.1269, 0.1159, 0.7973], ["N", 0.8469, 0.657, 0.6086], ["N", 0.551, 0.9277, 0.711], ["N", 0.5014, 0.6801, 0.9132], ["O", 0.9519, 0.1824, 0.8314], ["N", 0.5147, 0.1976, 0.6936], ["N", 0.8499, 0.2009, 0.6063], ["O", 0.494, 0.5153, 0.9651], ["O", 0.6581, 0.5531, 0.6582], ["O", 0.2411, 0.4276, 0.7157], ["Ge", 0.0248, 0.2974, 0.6264], ["B", 0.5736, 0.4664, 0.8849], ["O", 0.0238, 0.6741, 0.6544], ["Ge", 0.0509, 0.332, 0.7165], ["N", 0.3229, 0.4269, 0.6531], ["Ge", 0.4162, 0.2853, 0.7112], ["Ge", 0.8871, 0.6485, 0.8952], ["O", 0.8571, 0.1761, 0.968], ["O", 0.4934, 0.7709, 0.6474], ["B", 0.4436, 0.1635, 0.6646], ["N", 0.3832, 0.0136, 0.6589], ["N", 0.6409, 0.956, 0.822], ["O", 0.4998, 0.9127, 0.7713]]}, "definitions": "The barrier for holes is the channel's valence edge less the insulator's, and that for electrons is the insulator's conduction edge less the channel's. By our own rule, the glass's valence edge passes over one filled level for every 20 anions, which in oxides usually puts it 0.2 to 0.7 eV under the highest, and with nitrogen can put it further. Its conduction edge passes over up to as many empty levels that are spread over fewer than ten atoms.", "notes_on_the_results": {"why_null": "Most of this design's stacks have no gap, so charge can cross their interfaces and pin the line-up. The mean barriers are left null, as are those of each stack with no gap."}, "run_times": ["r²SCAN and HSE06 on the channel's crystal (8 atoms): 8 s on 16 vCPUs (Intel Xeon).", "melt, quench and vibrations of the glass with PET-MAD, 6 runs (123 atoms): 2,557 to 3,940 s each on 4 vCPUs (AMD EPYC).", "r²SCAN relaxation of the glass in the DFT code, 6 runs (123 atoms): 211 to 598 s each on 16 vCPUs (Intel Xeon).", "levels of the glass in the DFT code, once with HSE06 and twice with dielectric-dependent PBE0, 6 runs (123 atoms): 546 to 910 s each on 16 vCPUs (Intel Xeon).", "melt and quench of the insulator on the channel with PET-MAD, 10 runs (301 atoms): 1,029 to 2,739 s each on 16 vCPUs (AMD EPYC, Intel Xeon).", "r²SCAN relaxation of the stack in the DFT code, 10 runs (397 atoms): 210 to 754 s each on 16 vCPUs (Intel Xeon)."]}